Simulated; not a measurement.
{"formula": "DyNi3Al9", "space_group": "R32", "property": "Bader charges", "method": {"name": "r²SCAN, with Bader's analysis of the density", "program": "our DFT code", "known_error": "In our tests on ten compounds of lanthanides with 4f in the core, our DFT code's charge on the lanthanide was 0.03 to 0.08 e higher than VASP's, and no other element's differed by more."}, "notes": ["Sites are numbered by element in the order of the structure's list, and are given only where an element's atoms differ by 0.05 e or more.", "A Bader charge is not an oxidation state: in a salt it's usually smaller, and in an alloy it also counts how the atoms share the space.", "Our own script averages the atoms' charges, and gives any maximum of the density on a bond between two like atoms of a non-metal or metalloid to those atoms.", "Electrons between the atoms, as in an electride, count as an atom's unless the density has a maximum there.", "The remaining notes are on the crystal's structure and ground state.", "Dy is calculated as trivalent, with its 4f electrons held in the core, so their moment and levels are left out. Its PAW file is pslibrary's, regenerated with an added f projector that was set by agreement with VASP."], "structure": {"cell": {"a": 7.242, "c": 27.237}, "sites": [["Dy", "6c", 0, 0, 0.1668], ["Ni", "18f", 0, 0.3398, 0.4181], ["Al", "6c", 0, 0, 0.052], ["Al", "6c", 0, 0, 0.2817], ["Al", "6c", 0, 0, 0.3871], ["Al", "9d", 0.3342, 0, 0], ["Al", "9e", 0.2084, 0, 0.5], ["Al", "18f", 0, 0.6705, 0.5677]], "relaxed_in": "r²SCAN", "starting_structure": "a calculated one from the Open Quantum Materials Database"}, "values": {"mean_charges_e": {"Dy": 1.36, "Ni": -3.81, "Al": 1.18}, "charges_of_unlike_sites_e": {"Al1": 1.13, "Al2": 1.06, "Al3": 1.03, "Al4": 1.37, "Al5": 1.07, "Al6": 1.24}, "mean_basin_volumes_Å3": {"Dy": 16.5, "Ni": 29.3, "Al": 11.0}, "electrons_outside_the_atoms_per_formula_unit": 0.53}, "ground_state": {"method": "r²SCAN", "program": "our DFT code", "energy_above_hull_meV_per_atom": 0, "magnetic_order_without_4f_moments": "none"}, "notes_on_the_results": {"notes": ["The density has maxima away from the nuclei, whose 0.53 electrons per formula unit belong to no atom."]}, "run_times": {"this_property": ["Our DFT code, r²SCAN single point with Bader charges (26 atoms, 245 k-points): 40 s on 16 vCPUs (AMD EPYC)."]}}